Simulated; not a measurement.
{"formula": "Y3Al5O12", "space_group": "Ia-3d", "property": "a dopant's or impurity's charge states, levels and formation energy", "of": {"defect": "interstitial Ag"}, "series": ["Guests between the atoms in Y3Al5O12 (Ia-3d)", "Ag between the atoms in different crystals"], "results": {"r²SCAN": {"method": {"name": "r²SCAN supercell at one k-point, searched from several starting structures in PBEsol, corrected for its size, and set against HSE06's band edges, with the energies of the states that are stable or nearly so from a larger supercell of 160 atoms", "program": "VASP 6.6.1 for the supercells and the alignment of the band edges, and our DFT code for the host's permittivities, gap in HSE06 and competing phases, with our own scripts for the search, the relaxations and the size correction", "known_error": "As it's run here, against 10 measured levels of interstitials (all in Si or Ge), this method was 0.08 eV off on average, or 7% of the gap (18% at worst), where guessing mid-gap is 27% off. Any that it didn't find in the gap (2) count as at its edge. That passed our mark. As it's run here, against 33 measured levels of 4d and 5d metals on a site (21 in Si or Ge), this method was 0.18 eV off on average, or 14% of the gap (35% at worst), and mostly too high, where guessing mid-gap is 26% off. Any that it didn't find in the gap (5) count as at its edge. That passed our mark. The tests of the method as it's run here weren't blind: the calculation, and our rules for which values count, were refined after results on those cases had been seen, though nothing was fitted to them. Formation energies were checked only for 8 interstitial 3d metals in Si, and were 0.43 eV (16%) from measured ones on average, and mostly too low.", "formation_energies": "They are VASP's, all lowered by 0.08 eV, which is our DFT code's difference from it on single points at a charge of +1, each with its own elements. That is because VASP's PAW files here are lighter."}, "values": {"host_band_gap_in_HSE06_eV": 6.25, "stable_charges": [3, 2, 1, -1], "further_charges_may_be_stable": true, "transition_levels": [{"charges": "+3/+2", "above_valence_band_eV": 1.06, "below_conduction_band_eV": 5.19}, {"charges": "+2/+1", "above_valence_band_eV": 1.58, "below_conduction_band_eV": 4.67}, {"charges": "+1/-1", "above_valence_band_eV": 5.5, "below_conduction_band_eV": 0.75}], "formation_energy_with_fermi_level_at_valence_band_top_eV": {"+3": -0.04, "+2": 1.03, "+1": 2.61, "0": 8.63, "-1": 13.61}, "formation_energy_with_fermi_level_in_mid_gap_eV": 5.73, "growth_for_these_energies": {"favours_the_defect": "most", "chemical_potentials_from_elements_at_0_K_eV": {"Ag": 0.0}, "in_equilibrium_with": ["elemental Ag"]}, "unpaired_electrons": {"+3": 0, "+2": 1, "+1": 0, "-1": 0}, "capture_of_a_carrier": {"charge_before": 2, "captures": "electron", "zero_phonon_line_eV": 4.67, "relaxation_energy_eV": 1.04, "mean_phonon_energy_meV": 66, "huang_rhys_factor": 15.9, "classical_barrier_to_nonradiative_capture_eV": 3.15, "emission_peak_if_radiative_eV": 3.63, "emission_width_at_300_K_eV": 0.67}}, "bader_charges": {"method": "Bader's partition of r²SCAN's density in our DFT code, on VASP's structures and spins, in units of e. They are usually much smaller than formal charges.", "by_the_cell's_charge": {"+4": {"guest": 1.12, "nearest_neighbours": [{"element": "O", "count": 4, "mean_charge": -1.32, "in_the_perfect_crystal": -1.64}]}, "+3": {"guest": 1.11, "nearest_neighbours": [{"element": "O", "count": 4, "mean_charge": -1.35, "in_the_perfect_crystal": -1.64}]}, "+2": {"guest": 0.79, "nearest_neighbours": [{"element": "O", "count": 3, "mean_charge": -1.41, "in_the_perfect_crystal": -1.64}]}, "+1": {"guest": 0.43, "nearest_neighbours": [{"element": "Al", "count": 1, "mean_charge": 2.55, "in_the_perfect_crystal": 2.57}, {"element": "O", "count": 3, "mean_charge": -1.48, "in_the_perfect_crystal": -1.64}]}, "−1": {"guest": -0.64, "nearest_neighbours": [{"element": "Y", "count": 2, "mean_charge": 2.15, "in_the_perfect_crystal": 2.25}, {"element": "Al", "count": 3, "mean_charge": 2.55, "in_the_perfect_crystal": 2.58}, {"element": "O", "count": 4, "mean_charge": -1.59, "in_the_perfect_crystal": -1.64}]}}}, "second_code": {"method": "Our DFT code repeated the stable states in r²SCAN as single points on VASP's structures and spins, with its own PAW files and its own energies of the elements. It then searched each for a lower electronic state, with the spin free and the atoms held. The structures, the band edges, any change in a larger supercell and any hydrogen-like estimate are taken from the first calculation, so those aren't checked.", "levels_above_valence_band": {"(+3/+2)": {"VASP_eV": 1.06, "dft_eV": 1.09, "difference_as_percent_of_the_gap": 0.4}, "(+2/+1)": {"VASP_eV": 1.58, "dft_eV": 1.58, "difference_as_percent_of_the_gap": 0.0}, "(+1/−1)": {"VASP_eV": 5.5, "dft_eV": 5.51, "difference_as_percent_of_the_gap": 0.2}}, "formation_energy_from_the_elements_in_mid_gap": {"VASP_eV": 5.82, "dft_eV": 5.74, "difference_as_percent": -1.4}, "search_by_charge": {"+4": "It found no state more than 0.05 eV lower.", "+3": "It found no state more than 0.05 eV lower.", "+2": "It found no state more than 0.05 eV lower.", "+1": "It found no state more than 0.05 eV lower.", "−1": "It found no state more than 0.05 eV lower."}}, "g0w0": {"method": "Our DFT code ran G₀W₀ from r²SCAN, without spin–orbit coupling, on the host's own cell, with a k-mesh of 2×2×2, and on the defect's closed shells, with the supercell's 80 sites and one k-point. A closed shell's quasiparticle gives the level with the atoms held, and our own code corrects that for the cell's size, taking its charge as a point. VASP's energy of the relaxation that follows is added where an electron leaves, and subtracted where one arrives. A level that takes several electrons at once is the mean of its steps. These levels weren't converged in the cell's size or checked against measurements, and a d or f level can depend strongly on the functional from which G₀W₀ starts.", "host's_gap_eV": 7.38, "levels": {"(+3/+2)": {"r²SCAN's_level_as_percent_of_HSE06's_gap": 17, "G₀W₀'s_level_above_its_valence_band_eV": 1.14, "as_percent_of_its_gap": 15, "steps": [{"from_charge": 3, "to_charge": 2, "G₀W₀'s_level_with_the_atoms_held_eV": 2.42, "r²SCAN's_relaxation_energy_eV": 1.35, "change_in_a_larger_supercell_eV": 0.09}]}, "(+2/+1)": {"r²SCAN's_level_as_percent_of_HSE06's_gap": 25, "G₀W₀'s_level_above_its_valence_band_eV": 1.62, "as_percent_of_its_gap": 22, "steps": [{"from_charge": 1, "to_charge": 2, "G₀W₀'s_level_with_the_atoms_held_eV": 0.79, "r²SCAN's_relaxation_energy_eV": 0.83, "change_in_a_larger_supercell_eV": -0.01}]}}}}, "HSE06": {"method": {"name": "HSE06 supercell at one k-point, with the atoms relaxed from where r²SCAN left them after a search in PBEsol, and also from where the other hybrid did, and corrected for its size, with r²SCAN's changes of energy in a larger supercell of 160 atoms", "program": "Our DFT code, after the semilocal runs in VASP 6.6.1, with our own scripts for the search, the relaxations and the size correction", "known_error": "As it's run here, against 9 measured levels of interstitials (all in Si or Ge), this method was 0.13 eV off on average, or 12% of the gap (28% at worst), where guessing mid-gap is 26% off. Any that it didn't find in the gap (2) count as at its edge. That missed our pass mark, since it lacked over a fifth of the levels. It gave no value for 1 more. As it's run here, against 33 measured levels of 4d and 5d metals on a site (21 in Si or Ge), this method was 0.12 eV off on average, or 10% of the gap (32% at worst), and mostly too high, where guessing mid-gap is 26% off. Any that it didn't find in the gap (6) count as at its edge. That passed our mark. The tests of the method as it's run here weren't blind: the calculation, and our rules for which values count, were refined after results on those cases had been seen, though nothing was fitted to them."}, "values": {"host_band_gap_eV": 6.28, "stable_charges": [3, 2, 1, -1], "further_charges_may_be_stable": true, "transition_levels": [{"charges": "+3/+2", "above_valence_band_eV": 0.86, "below_conduction_band_eV": 5.43}, {"charges": "+2/+1", "above_valence_band_eV": 1.3, "below_conduction_band_eV": 4.99}, {"charges": "+1/-1", "above_valence_band_eV": 5.55, "below_conduction_band_eV": 0.73}], "capture_of_a_carrier": {"charge_before": 2, "captures": "electron", "zero_phonon_line_eV": 4.99, "relaxation_energy_eV": 1.11, "mean_phonon_energy_meV": 66, "huang_rhys_factor": 16.9, "classical_barrier_to_nonradiative_capture_eV": 3.36, "emission_peak_if_radiative_eV": 3.87, "emission_width_at_300_K_eV": 0.69}}}, "DD-RSH-CAM": {"method": {"name": "DD-RSH-CAM supercell at one k-point, with the atoms relaxed from where r²SCAN left them after a search in PBEsol, and also from where the other hybrid did, and corrected for its size, with r²SCAN's changes of energy in a larger supercell of 160 atoms", "program": "Our DFT code, after the semilocal runs in VASP 6.6.1, with our own scripts for the search, the relaxations and the size correction", "known_error": "As it's run here, against 9 measured levels of interstitials (all in Si or Ge), this method was 0.23 eV off on average, or 20% of the gap (54% at worst), and mostly too high, where guessing mid-gap is 26% off. Any that it didn't find in the gap (2) count as at its edge. That missed our pass mark, since it lacked over a fifth of the levels. It gave no value for 1 more. As it's run here, against 31 measured levels of 4d and 5d metals on a site (21 in Si or Ge), this method was 0.17 eV off on average, or 13% of the gap (32% at worst), and mostly too high, where guessing mid-gap is 25% off. Any that it didn't find in the gap (6) count as at its edge. That passed our mark. It gave no value for 2 more. The tests of the method as it's run here weren't blind: the calculation, and our rules for which values count, were refined after results on those cases had been seen, though nothing was fitted to them."}, "values": {"host_band_gap_eV": 8.08, "stable_charges": [3, 2, 1, -1], "further_charges_may_be_stable": true, "transition_levels": [{"charges": "+3/+2", "above_valence_band_eV": 1.68, "below_conduction_band_eV": 6.4}, {"charges": "+2/+1", "above_valence_band_eV": 2.32, "below_conduction_band_eV": 5.76}, {"charges": "+1/-1", "above_valence_band_eV": 6.88, "below_conduction_band_eV": 1.2}], "capture_of_a_carrier": {"charge_before": 2, "captures": "electron", "zero_phonon_line_eV": 5.76, "relaxation_energy_eV": 1.31, "mean_phonon_energy_meV": 71, "huang_rhys_factor": 18.5, "classical_barrier_to_nonradiative_capture_eV": 3.79, "emission_peak_if_radiative_eV": 4.45, "emission_width_at_300_K_eV": 0.76}}}}, "formation_energy_from_the_elements_in_mid_gap": {"about": "The guest comes from its element at 0 K, and any atom that it replaces returns to its own, so no compound limits their chemical potentials. The Fermi level is in the middle of HSE06's gap, and each method has its own lowest charge there. The elements have r²SCAN's structures and magnetic orders in each method, but for weak moments and moves worth under 0.05 eV, and any change that r²SCAN found in a larger supercell is added in each. Unless it's noted otherwise, the r²SCAN and rev-vdW-DF2 values are VASP's, shifted by our DFT code's difference from it on single points in r²SCAN. The HSE06 value comes from the same code and supercells as its levels, with no dispersion forces. The rev-vdW-DF2 value comes from single points in VASP on r²SCAN's structures and spins, at each charge within 0.5 eV of the lowest in r²SCAN. HSE06's and rev-vdW-DF2's formation energies haven't been checked against measurements.", "r²SCAN": {"program": "VASP, shifted towards our DFT code", "charge": 1, "energy_eV": 5.74}, "HSE06": {"program": "our DFT code", "charge": 1, "energy_eV": 5.69, "by_charge_with_fermi_level_at_valence_band_top_eV": {"+3": 0.4, "+2": 1.25, "+1": 2.55, "−1": 13.66}}, "rev-vdW-DF2": {"program": "VASP, shifted towards our DFT code", "charge": 1, "energy_eV": 5.78}, "agreement": {"on_the_sign": "they agree", "spread_eV": 0.09, "spread_as_percent_of_the_mean_size": 2}}, "explaining_quantities": {"about": "These are for the first supercell, and the charges that came out stable, except those whose energy is only an estimate. Each functional relaxes from the last one's structure, and stops once it's predicted to gain under 8 meV more (16 in r²SCAN, after its first step), so distances may be a few hundredths of an Å off its own minimum, or still the last one's. One k-point can split bonds that should be equal, by as much as 6% for a soft centre in a narrow gap, and so a splitting of that size doesn't show a real distortion. A guest's move off its site may be false too. Orbitals are Kohn–Sham ones at the supercell's one k-point, which misses the band edges, and count from that functional's own valence-band top with no correction for the cell's charge, so they aren't transition levels. The nearest atoms needn't all be bonded.", "host_band_edges_on_r²SCAN's_structure_with_the_mean_potentials_aligned": {"r²SCAN": {"valence_band_top_eV": 0.0, "conduction_band_bottom_eV": 5.12}, "HSE06": {"valence_band_top_eV": -0.83, "conduction_band_bottom_eV": 5.42}}, "host_static_permittivity_in_r²SCAN_principal_values": [11.2, 11.2, 11.2], "r²SCAN": {"moments_and_shares": "within VASP's atomic spheres", "by_charge": {"+4": {"is_settled": false, "nearest_atoms_Å": {"O": [1.91, 1.95, 2.08, 2.18]}, "largest_move_of_a_host_atom_Å": 1.57, "the_cell's_moment_μB": 1, "moment_on_the_guest_μB": 0.01, "highest_filled_orbital": {"eV": -0.13, "percent_on_the_guest": 2}, "lowest_empty_orbital": {"eV": 0.57, "percent_on_the_guest": 11}}, "+3": {"nearest_atoms_Å": {"O": [1.87, 1.96, 2.13, 2.18]}, "largest_move_of_a_host_atom_Å": 1.61, "the_cell's_moment_μB": 0, "highest_filled_orbital": {"eV": 0.09, "percent_on_the_guest": 6}, "lowest_empty_orbital": {"eV": 1.4, "percent_on_the_guest": 41}}, "+2": {"nearest_atoms_Å": {"O": [1.94, 2.02, 2.27], "Al": [2.44]}, "largest_move_of_a_host_atom_Å": 1.43, "the_cell's_moment_μB": 1, "moment_on_the_guest_μB": 0.38, "highest_filled_orbital": {"eV": 0.69, "percent_on_the_guest": 35}, "lowest_empty_orbital": {"eV": 1.36, "percent_on_the_guest": 44}}, "+1": {"nearest_atoms_Å": {"O": [2.01, 2.05, 2.25], "Al": [2.44]}, "largest_move_of_a_host_atom_Å": 1.31, "the_cell's_moment_μB": 0, "highest_filled_orbital": {"eV": 1.13, "percent_on_the_guest": 45}, "lowest_empty_orbital": {"eV": 5.43, "percent_on_the_guest": 1}}}}, "HSE06": {"moments_and_shares": "Hirshfeld's and Voronoi's, in our DFT code", "by_charge": {"+4": {"is_settled": false, "nearest_atoms_Å": {"O": [1.9, 1.94, 2.04, 2.12]}, "largest_move_of_a_host_atom_Å": 1.55, "the_cell's_moment_μB": 1, "moment_on_the_guest_μB": 0.01, "highest_filled_orbital": {"eV": -0.11, "percent_on_the_guest": 2}, "lowest_empty_orbital": {"eV": 1.88, "percent_on_the_guest": 11}}, "+3": {"nearest_atoms_Å": {"O": [1.86, 1.94, 2.08, 2.13]}, "largest_move_of_a_host_atom_Å": 1.6, "the_cell's_moment_μB": 0, "highest_filled_orbital": {"eV": 0.06, "percent_on_the_guest": 3}, "lowest_empty_orbital": {"eV": 2.6, "percent_on_the_guest": 38}}, "+2": {"nearest_atoms_Å": {"O": [1.93, 2.01, 2.25], "Al": [2.44]}, "largest_move_of_a_host_atom_Å": 1.44, "the_cell's_moment_μB": 1, "moment_on_the_guest_μB": 0.42, "highest_filled_orbital": {"eV": 0.62, "percent_on_the_guest": 25}, "lowest_empty_orbital": {"eV": 2.43, "percent_on_the_guest": 43}}, "+1": {"nearest_atoms_Å": {"O": [2.01, 2.04, 2.24], "Al": [2.45]}, "largest_move_of_a_host_atom_Å": 1.31, "the_cell's_moment_μB": 0, "highest_filled_orbital": {"eV": 1.17, "percent_on_the_guest": 38}, "lowest_empty_orbital": {"eV": 6.6, "percent_on_the_guest": 1}}}}, "DD-RSH-CAM": {"moments_and_shares": "Hirshfeld's and Voronoi's, in our DFT code", "by_charge": {"+4": {"is_settled": false, "nearest_atoms_Å": {"O": [1.89, 1.93, 2.02, 2.05]}, "largest_move_of_a_host_atom_Å": 1.52, "the_cell's_moment_μB": 1, "moment_on_the_guest_μB": 0.0, "highest_filled_orbital": {"eV": -0.09, "percent_on_the_guest": 2}, "lowest_empty_orbital": {"eV": 4.34, "percent_on_the_guest": 27}}, "+3": {"nearest_atoms_Å": {"O": [1.84, 1.92, 2.05, 2.08]}, "largest_move_of_a_host_atom_Å": 1.59, "the_cell's_moment_μB": 0, "highest_filled_orbital": {"eV": 0.07, "percent_on_the_guest": 3}, "lowest_empty_orbital": {"eV": 4.67, "percent_on_the_guest": 40}}, "+2": {"nearest_atoms_Å": {"O": [1.91, 2.0, 2.24], "Al": [2.45]}, "largest_move_of_a_host_atom_Å": 1.45, "the_cell's_moment_μB": 1, "moment_on_the_guest_μB": 0.49, "highest_filled_orbital": {"eV": 0.57, "percent_on_the_guest": 21}, "lowest_empty_orbital": {"eV": 4.52, "percent_on_the_guest": 49}}, "+1": {"nearest_atoms_Å": {"O": [2.03, 2.07, 2.25], "Al": [2.47]}, "largest_move_of_a_host_atom_Å": 1.33, "the_cell's_moment_μB": 0, "highest_filled_orbital": {"eV": 1.19, "percent_on_the_guest": 34}, "lowest_empty_orbital": {"eV": 8.42, "percent_on_the_guest": 1}}}}}, "structure": {"host": {"relaxed_in": "r²SCAN", "relaxed_by": "our DFT code", "cell": {"a": 12.01}, "sites": [["Y", "24c", 0.125, 0, 0.25], ["Al", "16a", 0, 0, 0], ["Al", "24d", 0.375, 0, 0.25], ["O", "96h", 0.0307, 0.0504, 0.649]], "starting_structure": "a measured one from the Crystallography Open Database"}, "defect_in_r²SCAN": {"supercell_vectors_Å": [[6.005, 6.005, -6.005], [6.005, 6.005, 6.005], [6.005, -6.005, -6.005]], "the_16_nearest_atoms_from_the_guest_by_charge_Å": {"+4, not settled": [["O", 0.04, -1.49, 1.19], ["O", 0.04, 1.42, -1.34], ["O", -1.43, 0.95, 1.18], ["O", 1.37, -0.92, -1.42], ["Al", 1.77, 0.78, -1.59], ["O", 2.22, 1.34, 0.05], ["O", -2.64, -0.14, -0.79], ["Al", -2.25, 1.72, -0.46], ["Y", -2.28, -1.51, 1.02], ["O", -1.45, -2.59, -0.85], ["Al", -0.49, 1.59, 2.6], ["Y", 0.97, -2.92, -0.37], ["Al", -2.06, -1.38, -1.96], ["O", 0.59, 0.34, 3.18], ["O", -0.85, -0.75, -3.06], ["Al", 1.07, -1.48, 2.73]], "+3": [["O", 0.12, -1.48, 1.15], ["O", 0.04, 1.45, -1.31], ["O", -1.44, 0.93, 1.26], ["O", 1.38, -0.94, -1.41], ["Al", 1.76, 0.78, -1.53], ["O", 2.19, 1.3, 0.13], ["O", -2.63, -0.16, -0.68], ["Al", -2.27, 1.69, -0.36], ["Y", -2.19, -1.56, 1.21], ["O", -1.47, -2.62, -0.76], ["Al", -2.09, -1.4, -1.85], ["Y", 0.96, -2.96, -0.31], ["Al", -0.51, 1.58, 2.67], ["O", -0.87, -0.78, -2.96], ["Al", 0.94, -1.51, 2.8], ["O", 0.56, 0.32, 3.27]], "+2": [["O", -1.58, 1.09, -0.24], ["O", 1.34, -1.46, -0.37], ["O", 0.95, 1.36, 1.55], ["Al", 0.49, -1.35, -1.96], ["O", -0.25, -0.71, 2.46], ["O", 1.16, 0.23, -2.34], ["O", -1.19, -1.63, -1.73], ["Al", 1.6, -0.35, 2.2], ["Y", -1.69, 1.19, 2.06], ["Al", 1.49, 2.65, 0.44], ["Al", -1.5, -1.88, 1.94], ["O", -2.74, -0.79, 1.36], ["O", -0.89, -2.98, 0.71], ["Y", -3.03, -0.37, -1.07], ["O", 0.23, 3.21, -0.65], ["Y", 3.1, -0.25, -1.05]], "+1": [["O", -1.73, 0.97, -0.32], ["O", 1.16, -1.61, -0.55], ["O", 0.85, 1.35, 1.6], ["Al", 0.23, -1.33, -2.03], ["Al", 1.44, -0.42, 2.15], ["O", -0.41, -0.8, 2.46], ["O", 1.02, 0.18, -2.47], ["Y", -1.83, 1.09, 1.96], ["Al", 1.34, 2.56, 0.39], ["O", -1.42, -1.77, -1.91], ["Y", 2.92, -0.4, -1.14], ["Al", -1.64, -1.96, 1.87], ["O", 0.09, 3.11, -0.71], ["O", 2.55, 1.93, -0.75], ["O", -1.05, -3.07, 0.62], ["O", -2.9, -0.88, 1.32]], "-1": [["O", -1.48, 0.66, 1.72], ["Al", -0.63, -1.67, -1.64], ["O", -1.54, -1.88, 0.02], ["Al", 1.13, 2.0, -0.95], ["O", 0.61, -0.74, -2.44], ["Y", 1.34, 0.39, 2.29], ["O", -0.75, 2.59, -0.53], ["Al", -1.97, 1.92, 0.58], ["Y", 2.41, -1.12, -1.08], ["O", -1.82, -0.41, -2.21], ["O", -0.11, -1.45, 2.63], ["O", 1.78, 2.28, 0.89], ["Al", -1.92, -1.12, 2.12], ["O", 0.81, -2.67, -1.4], ["O", 2.35, -1.51, 1.49], ["O", 0.43, 1.72, -2.72]]}}}, "notes": {"on all the methods": ["Charges from +5 to −1 were calculated, in a supercell of 80 atoms whose images lie 10.4 Å apart. There, at one mean-value k-point, away from Γ, VASP relaxed 228 defect structures with PBEsol, and then, with r²SCAN, the best at each charge that the defect held. A relaxation stops, often at its first step in the second functional, once it is predicted to gain under 4 meV more in the first or 8 meV in the second (16 after its first step), and that gain is counted. One that runs out of steps may have up to 50 meV left. The size correction (after Kumagai and Oba) uses a static permittivity of 11.2. Of the structures in PBEsol, 168 began from random places, at charges of +5, +4, +3, +2, +1, 0 and −1, and 28 of these came to no usable end. An earlier best structure at each such charge was also relaxed further in PBEsol, towards a tolerance of 0.2 meV. Where PBEsol left other forms near the best there, the lowest few were relaxed in r²SCAN too. Last, 14 in PBEsol began from the best structure of a nearby charge. That stage, with its finds carried to nearby charges, lowered the first supercell's own state by 0.43 eV at +4, 0.43 eV at +3 and 0.62 eV at −1.", "Only its likeliest places and some random ones were calculated, so a lower one may have been missed.", "A guest that takes a host atom's site, and leaves that atom between the others, can count as this defect too, but the search often misses such forms. The values aren't compared with those of the two as separate defects, which may cost less.", "At a charge of −1 it has pushed one O so far that it may have taken that atom's site, and left that atom as the interstitial. The two may then cost less apart.", "Only the nearest neighbours are listed, so longer bonds may be left out.", "Every value leaves out spin–orbit coupling, which in r²SCAN hardly changes the host's gap.", "The host was relaxed with its symmetry kept. On a coarser k-mesh that both codes took, VASP's gap with the supercell's PAW files differs from our DFT code's in HSE06 by +0.012 eV (+0.2%).", "DD-RSH-CAM's share of exact exchange comes from the electronic permittivity in r²SCAN, and wasn't made self-consistent. Fitted to the screening in the random-phase approximation on r²SCAN's bands, its inverse range is 1.45 Å⁻¹.", "The search can still miss a lower structure. In 91 settled defects of a random sample, twelve further random starting structures at each charge that they held lowered the least energy at some Fermi level by over 0.1 eV in 11, in r²SCAN's first supercell. The median of those falls was 0.4 eV (17% of the gap), and the largest 1.9 eV. Counting unstable charges too, 27 of 424 states fell by over 0.1 eV. This record's search had one more round than was tested there, and how often that still misses a structure wasn't measured.", "At a charge of +4 and +3, the search's last stage replaced its earlier state, for a gain of under 0.5 eV. That earlier state could still be the lower in a larger supercell or a hybrid.", "To scale any error here, 0.1 eV is 1.6% of this crystal's gap in HSE06. The tests and other runs of ours that the methods' notes cite mostly used earlier builds of the programs."], "on r²SCAN": ["Aligned by the mean electrostatic potential, HSE06's valence-band top lies 0.83 eV below r²SCAN's, and its conduction-band bottom 0.31 eV above r²SCAN's, whose gap is 5.12 eV with the supercell's settings. Unless it is said below, a deep level stays put while those edges move, so its depth changes by that edge's shift.", "With r²SCAN, VASP also relaxed the states that are stable or nearly so in a larger supercell, of 160 atoms whose images lie 12.0 Å apart, and corrected them likewise. That changed their energies by −0.35 eV at +4, −0.08 eV at +3, 0.00 eV at +2, 0.00 eV at +1, −0.05 eV at 0 and −0.14 eV at −1. The results include those changes, while the structures and the relaxation that follows a capture are the first cell's. Any other charge takes the change of the nearest one that was repeated. Counting from the valence-band top, the first cell alone gave (+3/+2) at 0.98 eV; (+2/+1) at 1.59 eV; (+1/−1) at 5.57 eV. Not all of that is settled. A still larger cell might move (+4/+3) by up to as much again, either way.", "The level (+1/−1) takes more than one electron at once (negative U), and there the charge 0 lies 0.52 eV higher.", "At a charge of +1, it has 3 O at 2.01 to 2.25 Å and 1 Al at 2.44 Å, and one Al atom has moved 1.3 Å away from it. At a charge of +3, it has 4 O at 1.87 to 2.18 Å, and one Al atom has moved 1.6 Å away from it. At a charge of +4, with one unpaired electron and 58% of the atoms' spin on one O, it has 4 O at 1.91 to 2.18 Å, and one Al atom has moved 1.6 Å away from it.", "At a charge of +5 it or the atoms near it can rearrange, but the best such structure that was found misses being stable by 0.78 eV where it comes nearest: it has 6 O at 1.95 to 2.08 Å, and 2 Al atoms have moved 1.1 Å away from it.", "At a charge of +2 the defect can capture an electron from the conduction-band bottom, which frees 4.67 eV. The atoms then move, by 2.7 amu^½ Å in mass-weighted distance, and give 1.04 eV to phonons, so the emission peaks at 3.63 eV. Of that relaxation, 0.41 eV is the correction for the cell's size, mostly for the ions' polarisation beyond it. The motion and its forces are only those within the cell. By the forces that set off that motion, the phonons' mean energy is 66 meV, and so the Huang–Rhys factor is 16. That makes the band 0.62 eV wide at half its height in the cold, and 0.67 eV at 300 K. The two states' parabolas cross 3.1 eV up, which is the classical barrier to capture without light. Any error in HSE06's gap passes into these energies. Stiff modes rule the phonons' mean energy, so the Huang–Rhys factor is a lower bound. This isn't the light of a transition within Ag's own d or f shells, which wasn't calculated. The electron is taken from its band's edge, though by this method it first traps itself in this crystal, by perhaps 0.25 eV, which would lower the zero-phonon line by as much. In our tests of an earlier version of this method in GaN, emission peaks were 0.15 to 0.9 eV too low, or 4 to 26% of its gap.", "Where Ag has a partly filled d or f shell, its levels are less sure, since r²SCAN misplaces such a shell.", "At a charge of +4, but for the move of the valence-band top to HSE06's, holes are bound hardly more deeply than in the perfect crystal, if at all, and may lie on the host. So that charge isn't counted. Whether a charge more positive than +3 is stable isn't known, since that turns on an energy that this method can't give.", "These numbers aren't settled, and are only for information. With the Fermi level at the valence-band top, the formation energy came out at 0.50 eV at a charge of +5 and −0.28 eV at +4. Counted from the valence-band top, the runs put the level (+4/+3) at 0.24 eV.", "With the Fermi level less than 0.01 eV above the valence-band top its energy is below zero, so it would form until it had pushed the Fermi level back.", "The size correction reaches 2.1 eV in the first supercell, so the energy at a charge of +3 is less sure. HSE06 often makes so wide a gap too narrow, by a few tenths of an eV or, in the widest, by over 2 eV, so levels may lie further from one edge or both than is given, and one just inside the true gap may be missed. The edges' error also passes into the formation energies of charged states, and of those with a shallow or localised carrier.", "The chemical potentials rest on energies at 0 K in r²SCAN, by our DFT code, of the elements, the host and any competing phases, each relaxed within its symmetry and searched for lower magnetic states in small cells. Those phases were picked from lists of known and predicted crystals by earlier calculations and learned potentials' estimates, so one may have been missed. Unmeasured cells that seem to be only the host with a little of the guest weren't counted."], "on HSE06": ["Our DFT code then relaxed the perfect cell and eight of the defect's structures in HSE06, on the same lattice. The perfect cell's atoms moved by up to 0.01 Å, which gained 0.02 eV, and the defect's structures were given the same moves beforehand. The valence-band top and the gap of 6.28 eV are HSE06's by our DFT code for the crystal's own cell, whose atoms were relaxed likewise, but on a k-mesh and with its symmetry kept. That widened the gap by 0.03 eV.", "The study in r²SCAN has these doubts. At a charge of +4, but for the move of the valence-band top to HSE06's, holes are bound hardly more deeply than in the perfect crystal, if at all, and may lie on the host. So that charge isn't counted. Whether a charge more positive than +3 is stable isn't known, since that turns on an energy that this method can't give. The hybrid started only from its structures and what those became in the other hybrid, so a level beside a charge of +4 isn't settled here either.", "At a charge of +4 the last holes include some on the host's atoms, up to 3.9 Å from the guest. Their level of 0.17 eV is hardly deeper, if at all, than that of a hole in the perfect crystal, which we estimate at 0.20 eV. So that charge isn't counted. Whether a charge more positive than +3 is stable isn't known.", "At each structure's end our DFT code searched for a lower electronic state, with the net spin free. The atoms were held in that search, so it can miss a state that is lower only once they have moved. For the states that count it found none more than 0.03 eV lower.", "At a charge of −1 the defect was also relaxed from the structure and spin that it has in DD-RSH-CAM, which gave no clearly lower state that it holds tightly.", "With r²SCAN, VASP also relaxed the states that are stable or nearly so in a larger supercell, of 160 atoms whose images lie 12.0 Å apart, and corrected them likewise. That changed their energies by −0.35 eV at +4, −0.08 eV at +3, 0.00 eV at +2, 0.00 eV at +1, −0.05 eV at 0 and −0.14 eV at −1. HSE06 wasn't run in that cell, and its energies at those charges are given the same changes. A still larger cell might move a level by up to as much again, either way. Any other charge takes the change of the nearest one that was repeated.", "As the Fermi level rises through the gap, the defect's charge seems to go from +4 to +3, then +2, then +1, then −1. (+4/+3) isn't settled, and came out 0.17 eV above the valence-band top and 6.12 eV below the conduction-band bottom. (+3/+2) lies 0.86 eV above the valence-band top and 5.43 eV below the conduction-band bottom. (+2/+1) lies 1.30 eV above the valence-band top and 4.99 eV below the conduction-band bottom. (+1/−1) lies 5.55 eV above the valence-band top and 0.73 eV below the conduction-band bottom. It takes more than one electron at once (negative U), and there the charge 0 lies 0.55 eV higher.", "Counting from the valence-band top, the study from r²SCAN's energies, in HSE06's gap of 6.25 eV on r²SCAN's structure, has (+4/+3) at 0.24 eV; (+3/+2) at 1.06 eV; (+2/+1) at 1.58 eV; (+1/−1) at 5.50 eV. Not all of that study's levels are settled.", "At a charge of +1, it has 3 O at 2.01 to 2.24 Å, and one Al atom has moved 1.3 Å away from it. At a charge of +2, with one unpaired electron and 59% of the atoms' spin on one Ag and one O, it has 3 O at 1.93 to 2.25 Å, and one Al atom has moved 1.4 Å away from it. At a charge of +3, it has 4 O at 1.86 to 2.13 Å, and one Al atom has moved 1.6 Å away from it. At a charge of +4, with one unpaired electron and 69% of the atoms' spin on one O, it has 4 O at 1.90 to 2.12 Å, and one Al atom has moved 1.6 Å away from it.", "The defect's own relaxation in HSE06 gained 0.10 eV at +5, 0.08 eV at +4, 0.05 eV at +3, 0.03 eV at +2, 0.02 eV at +1, 0.02 eV at 0 and 0.03 eV at −1.", "At a charge of +2 the defect can capture an electron from the conduction-band bottom, which frees 4.99 eV. The atoms then move, by 2.9 amu^½ Å in mass-weighted distance, and give 1.11 eV to phonons, so the emission peaks at 3.87 eV. Of that relaxation, 0.42 eV is the correction for the cell's size, mostly for the ions' polarisation beyond it. The motion and its forces are only those within the cell. By the forces that set off that motion, the phonons' mean energy is 66 meV, and so the Huang–Rhys factor is 17. That makes the band 0.64 eV wide at half its height in the cold, and 0.69 eV at 300 K. The two states' parabolas cross 3.4 eV up, which is the classical barrier to capture without light. Any error in HSE06's gap passes into these energies. Stiff modes rule the phonons' mean energy, so the Huang–Rhys factor is a lower bound. This isn't the light of a transition within Ag's own d or f shells, which wasn't calculated. This hybrid's light, as it's calculated here, wasn't checked against measurement.", "Where Ag has a partly filled d or f shell, its levels are less sure, since its starting structures and spins come from semilocal functionals, and a hybrid too can misplace such a shell. That near the valence-band top, and at so high a charge, (+4/+3) may not lie in the gap at all, given the error of the correction for the cell's size.", "HSE06 often makes so wide a gap too narrow, by a few tenths of an eV or, in the widest, by over 2 eV, so levels may lie further from one edge or both than is given, and one just inside the true gap may be missed.", "The search can miss holes that are trapped on separate anions, and the hybrid was given a further start for them only where its notes say so, on one choice of atoms. So a state with several holes may lie lower than any here, by some tenths of an eV or more, which would move or add levels on the valence band's side."], "on DD-RSH-CAM": ["Our DFT code then relaxed the perfect cell and eight of the defect's structures in DD-RSH-CAM, on the same lattice. The perfect cell's atoms moved by up to 0.02 Å, which gained 0.08 eV, and the defect's structures were given the same moves beforehand. The valence-band top and the gap of 8.08 eV are DD-RSH-CAM's by our DFT code for the crystal's own cell, whose atoms were relaxed likewise, but on a k-mesh and with its symmetry kept. That widened the gap by 0.01 eV. DD-RSH-CAM's share of exact exchange falls from 100% at short range to 29% at long range, which is the inverse of the crystal's electronic permittivity, and is half way between at 0.3 Å.", "The study in r²SCAN has these doubts. At a charge of +4, but for the move of the valence-band top to HSE06's, holes are bound hardly more deeply than in the perfect crystal, if at all, and may lie on the host. So that charge isn't counted. Whether a charge more positive than +3 is stable isn't known, since that turns on an energy that this method can't give. The hybrid started only from its structures and what those became in the other hybrid, so a level beside a charge of +4 isn't settled here either.", "At a charge of +4 the last holes include some on the host's atoms, up to 4.0 Å from the guest. Their level of 1.55 eV is hardly deeper, if at all, than that of a hole in the perfect crystal, which we estimate at 1.41 eV. So that charge isn't counted. Whether a charge more positive than +3 is stable isn't known.", "At each structure's end our DFT code searched for a lower electronic state, with the net spin free. The atoms were held in that search, so it can miss a state that is lower only once they have moved. At a charge of +5 the state that counts is that search's, with opposed moments and no net spin, and lies 0.11 eV below the state with no net spin from which the search began, which is part of its gain on relaxing.", "At a charge of −1 the defect was also relaxed from the structure and spin that it has in HSE06, which gave no clearly lower state that it holds tightly.", "With r²SCAN, VASP also relaxed the states that are stable or nearly so in a larger supercell, of 160 atoms whose images lie 12.0 Å apart, and corrected them likewise. That changed their energies by −0.35 eV at +4, −0.08 eV at +3, 0.00 eV at +2, 0.00 eV at +1, −0.05 eV at 0 and −0.14 eV at −1. DD-RSH-CAM wasn't run in that cell, and its energies at those charges are given the same changes. A still larger cell might move a level by up to as much again, either way. Any other charge takes the change of the nearest one that was repeated.", "As the Fermi level rises through the gap, the defect's charge seems to go from +4 to +3, then +2, then +1, then −1. (+4/+3) isn't settled, and came out 1.55 eV above the valence-band top and 6.53 eV below the conduction-band bottom. (+3/+2) lies 1.68 eV above the valence-band top and 6.40 eV below the conduction-band bottom. (+2/+1) lies 2.32 eV above the valence-band top and 5.76 eV below the conduction-band bottom. (+1/−1) lies 6.88 eV above the valence-band top and 1.20 eV below the conduction-band bottom. It takes more than one electron at once (negative U), and there the charge 0 lies 0.52 eV higher.", "Counting from the valence-band top, the study from r²SCAN's energies, in HSE06's gap of 6.3 eV, has (+4/+3) at 0.24 eV; (+3/+2) at 1.06 eV; (+2/+1) at 1.58 eV; (+1/−1) at 5.50 eV. That puts (+4/+3) 6.01 eV, (+3/+2) 5.19 eV, (+2/+1) 4.67 eV and (+1/−1) 0.75 eV below HSE06's conduction-band bottom. Not all of that study's levels are settled.", "At a charge of +1, it has 3 O at 2.03 to 2.25 Å and 1 Al at 2.47 Å, and one Al atom has moved 1.3 Å away from it. At a charge of +2, with one unpaired electron and 48% of the atoms' spin on one Ag, it has 3 O at 1.91 to 2.24 Å, and one Al atom has moved 1.4 Å away from it. At a charge of +3, it has 4 O at 1.84 to 2.08 Å, and one Al atom has moved 1.6 Å away from it. At a charge of +4, with one unpaired electron and 80% of the atoms' spin on one O, it has 4 O at 1.89 to 2.05 Å, and one Al atom has moved 1.5 Å away from it.", "The defect's own relaxation in DD-RSH-CAM gained 0.41 eV at +5, 0.29 eV at +4, 0.17 eV at +3, 0.09 eV at +2, 0.07 eV at +1, 0.19 eV at 0 and 0.14 eV at −1.", "At a charge of +2 the defect can capture an electron from the conduction-band bottom, which frees 5.76 eV. The atoms then move, by 3.0 amu^½ Å in mass-weighted distance, and give 1.31 eV to phonons, so the emission peaks at 4.45 eV. Of that relaxation, 0.43 eV is the correction for the cell's size, mostly for the ions' polarisation beyond it. The motion and its forces are only those within the cell. By the forces that set off that motion, the phonons' mean energy is 71 meV, and so the Huang–Rhys factor is 19. That makes the band 0.72 eV wide at half its height in the cold, and 0.76 eV at 300 K. The two states' parabolas cross 3.8 eV up, which is the classical barrier to capture without light. Any error in DD-RSH-CAM's gap passes into these energies. Stiff modes rule the phonons' mean energy, so the Huang–Rhys factor is a lower bound. This isn't the light of a transition within Ag's own d or f shells, which wasn't calculated. This hybrid's light, as it's calculated here, wasn't checked against measurement.", "Where Ag has a partly filled d or f shell, its levels are less sure, since its starting structures and spins come from semilocal functionals, and a hybrid too can misplace such a shell.", "In our tests on oxides of Zn, Cd or main-group metals, DD-RSH-CAM's gap was usually wider than the measured one, in nine of them by 0.7 eV on average. So this gap may be too wide, and levels may lie nearer one edge or both than is given.", "The search can miss holes that are trapped on separate anions, and the hybrid was given a further start for them only where its notes say so, on one choice of atoms. So a state with several holes may lie lower than any here, by some tenths of an eV or more, which would move or add levels on the valence band's side."]}, "run_times": ["HSE06 single point, with a search for lower states, in our DFT code, 2 runs (80 to 81 atoms): 205 to 208 s each on 8 vCPUs (AMD EPYC, Intel Xeon).", "HSE06 relaxation, with a search for lower states, in our DFT code, 9 runs (80 to 81 atoms): 130 to 1,541 s each on 8 vCPUs (AMD EPYC, Intel Xeon).", "HSE06 band edges of the host in our DFT code (80 atoms): 66 s on 16 vCPUs (AMD EPYC).", "HSE06 relaxation of the host's own cell in our DFT code (80 atoms): 94 s on 8 vCPUs (AMD EPYC).", "HSE06 band edges of the host in our DFT code (80 atoms): 434 s on 8 vCPUs (Intel Xeon).", "DD-RSH-CAM single point, with a search for lower states, in our DFT code, 2 runs (80 to 81 atoms): 183 to 325 s each on 8 vCPUs (AMD EPYC, Intel Xeon).", "DD-RSH-CAM relaxation, with a search for lower states, in our DFT code, 9 runs (80 to 81 atoms): 237 to 16,716 s each on 8 vCPUs (AMD EPYC, Intel Xeon).", "DD-RSH-CAM band edges of the host in our DFT code (80 atoms): 80 s on 16 vCPUs (AMD EPYC).", "DD-RSH-CAM relaxation of the host's own cell in our DFT code (80 atoms): 570 s on 8 vCPUs (Intel Xeon).", "DD-RSH-CAM band edges of the host in our DFT code (80 atoms): 540 s on 8 vCPUs (Intel Xeon).", "HSE06 single point of a reference in our DFT code (1 atoms): 16 s on 8 vCPUs (AMD EPYC).", "r²SCAN single point, with a search for lower states, in our DFT code, 6 runs (80 to 81 atoms): 51 to 101 s each on 8 vCPUs (Intel Xeon).", "r²SCAN single point of a reference in our DFT code (1 atoms): 4 s on 8 vCPUs (AMD EPYC).", "G₀W₀ of the host in our DFT code (80 atoms): 156 s on 16 vCPUs (Intel Xeon).", "G₀W₀ of a doped supercell in our DFT code, 2 runs (81 atoms): 77 to 78 s each on 16 vCPUs (Intel Xeon)."]}